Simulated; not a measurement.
{"formula": "NiFeTa4O12", "space_group": "Cmmm", "property": "effective masses", "method": {"name": "r²SCAN+U without spin–orbit coupling or phonons, as the bare bands' conductivity masses, averaged over each edge's carriers at 300 K", "program": "The DFT code and BoltzTraP2 26.3.1"}, "notes": ["A carrier's mass is the harmonic mean over directions.", "The distance to the next band is the least at one k-point, among the states within 0.1 eV of the edge.", "The masses are averaged over magnetic domains.", "The moments are held in their order, which a real crystal may have lost at 300 K. Another order, even of nearly the same energy, can halve or double a heavy mass.", "Values are capped at 50 mₑ. A heavier mass is only rough, and the interpolation's noise can make it far too light.", "The calculated cell is nearly 6 copies of a smaller one. That folds the bands, so the next band can be the same one, brought from another wavevector.", "These masses can depend strongly on the U, and with the same U two codes differed by a quarter in one of our tests. Real carriers in such a crystal may hop as small polarons, which are left out.", "The remaining notes are on the crystal's structure and ground state.", "In our tests on oxides, the gap in r²SCAN with a U missed measured ones by 0.5 eV on average, and was about as often too wide as too narrow.", "r²SCAN+U can choose the wrong magnetic order, or give one to a crystal that really has none."], "caution": "Some of these results are doubtful; see the notes after them.", "values": {"electron_mass_mₑ": 1.8, "electron_masses_by_direction_mₑ": {"along c": 1.1, "along b": 1.8, "along a": 8.0}, "electron_density_of_states_mass_mₑ": 3.3, "effective_density_of_conduction_states_at_300_K_per_cm3": 1.5e+20, "distance_to_the_next_conduction_band_of_its_spin_eV": 0.03, "hole_mass_mₑ": 18, "hole_masses_by_direction_mₑ": {"along c": 6.3, "along b": "over 50", "along a": "over 50"}, "hole_density_of_states_mass_mₑ": 17, "effective_density_of_valence_states_at_300_K_per_cm3": 1.7e+21, "distance_to_the_next_valence_band_of_its_spin_eV": 0.99}, "structure": {"cell": {"a": 6.704, "b": 6.733, "c": 9.158}, "sites": [["Ni", "2a", 0, 0, 0], ["Fe", "2c", 0.5, 0, 0.5], ["Ta", "4k", 0, 0, 0.3296], ["Ta", "4l", 0, 0.5, 0.1676], ["O", "4h", 0.189, 0, 0.5], ["O", "4i", 0, 0.3107, 0], ["O", "8n", 0, 0.2935, 0.32], ["O", "8o", 0.2033, 0, 0.1745]], "relaxed_in": "r²SCAN+U (U = 2.4 eV on Ni and 2.5 eV on Fe)", "starting_structure": "a guess, made by putting other elements into another crystal's structure, and relaxing or resizing it with learned potentials"}, "ground_state": {"method": "r²SCAN+U", "program": "dft", "energy_above_hull_meV_per_atom": 1, "magnetic_order": "antiferromagnetic"}, "notes_on_the_results": {"notes": ["Holes: 6.32 mₑ along c, 120 along b and 11000 along a, with a harmonic mean of 18.0. Their density-of-states mass, with all bands and valleys, is 16.6 mₑ. At the edge's own wavevector, the next band of its spin lies 1.07 eV lower. Among the states within 0.1 eV of the edge, that vertical distance falls to about 0.99 eV."], "on_the_method": {"known_error": "We have no test on magnets or on bands as narrow as its holes', whose masses depend strongly on the functional and the U, and whose real carriers often hop as small polarons."}}, "run_times": {"this_property": ["r²SCAN+U single point with band energies, 6 runs (36 atoms, 96 k-points, spin-polarised): from 78 s (bands at 1 k-point) to 10 min (bands at 320 k-points) on 16 vCPUs, summing to 30 min.", "BoltzTraP2, band interpolation and Boltzmann transport (36 atoms, 10 bands, 554 irreducible k-points): 5 s on 4 vCPUs (Intel Xeon).", "Together these used 8.1 vCPU-hours."]}}